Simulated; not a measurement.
{"material": "amorphous Tb₂O₃ on Si", "family": "amorphous insulators on silicon, germanium and other cubic channels", "design": {"channel": "Si", "host": "Tb", "guest": null, "share": 0.2, "nitrogen": 0}, "what": "one periodic stack of amorphous Tb₂O₃ and Si(001), with two interfaces", "formula": "Tb42O79Si88", "method": "A stack is periodic, with two abrupt interfaces on Si(001), and has no native oxide, interlayer, hydrogen or fixed charge. The insulator has just enough extra anions to take the electrons of the faces' cut bonds. The insulator was melted and quenched between the faces by the learned potential PET-MAD, with every mass set to 25 u, under restraints that keep the channel whole, its back bonds free of anions, the anions apart and the film unpolarised. Then r²SCAN relaxed it for up to about eight steps at one k-point, with the channel's inner planes held, and lined up the two sides by the potentials at their atoms. The insulator's edges are medians over 6 cells of the glass alone, which PET-MAD quenched and r²SCAN relaxed. They are from PBE0 with 1/ε∞ of exact exchange, in one snapshot of PET-MAD's zero-point and 300 K vibrations. The channel's edges are HSE06's at r²SCAN's lattice, with the valence edge raised as spin–orbit coupling raises r²SCAN's. The code is our DFT code, but for the channel's lattice and spin–orbit shift and the glass's ε∞, which are VASP's.", "check_against_measurements": {"summary": "This method failed its check, against internal photoemission from one group on 12 channels and photoemission from seven groups on silicon. Between channels, a change in the insulator's conduction edge over the channel's valence edge was 0.68 eV off (root mean square), where 0.5 was allowed and predicting no change gives 0.70. A change of insulator was 0.69 eV off for electrons, against 0.64, and 0.87 for holes, against 0.92. Without silica, both were about twice as far off as predicting no change. Against internal photoemission, the conduction edges of insulators other than silica lay 0.5 eV too low on silicon, on average, and 0.5 eV too high on germanium. Barriers for holes were 0.7 eV too high on average, and Al₂O₃'s and HfO₂'s on silicon 0.9 to 2.3 eV too high. Nine of the alloy channels weren't compared, SiGe among them. The channel's gap, which the barrier for electrons subtracts, is unchecked, as are the density, the permittivity and the bonds.", "properties": {}}, "known_limit": "Where our DFT code holds a lanthanide's 4f shell in the core, it uses pslibrary's PAW files with an added f projector. That projector was set by agreement with VASP, so a repeat in VASP isn't wholly independent.", "caveats": ["The potential feels no long-range field, and it sets where the ions near the interface end up, and so the interface's dipole. Melting eight pairs again in r²SCAN moved their mean barriers by up to 0.7 eV, and the standard errors leave that out.", "A stack has a gap if r²SCAN gives it over 0.3 eV at its one k-point. The others are averaged in, and the mean is unsound if they are the majority.", "The learned potential treated Tb as Y. DFT has Tb with its 4f shell in the core, so the edges leave out any 4f levels.", "By our own rule, a cell is partly crystallised if its cations' strongest Bragg peak is over half a perfect crystal's. Glassy ones have 0.15 to 0.4 of it, and some lie between.", "The hybrid's gaps of these glasses can miss those of real films by about 2 eV either way. Silica's is 9.9 eV against a measured 8.9 (Afanas'ev and Stesmans, 2000)."], "this_stack": {"electron_barrier_ev": 1.5, "hole_barrier_ev": 2.541, "r2scan_gap_at_one_k_point_ev": 0.798}, "mean_of_all_stacks": {"electron_barrier_ev": 1.455, "hole_barrier_ev": 2.587, "percent_with_a_gap": 100.0}, "partly_crystallised": false, "strongest_bragg_peak_of_the_cations": 0.37, "mean_atom_of_the_channel_faces": {"bonds_to_insulator_anions": 2.062, "bonds_to_insulator_cations": 0.0, "bonds_along_the_face": 0.0, "share_with_under_four_bonds": 0.0}, "largest_force_left_ev_angstrom": 0.074, "quench_ps": 13.8, "structure_from_learned_potential": {"lattice_angstrom": [[10.88, 0.0, 0.0], [0.0, 10.88, 0.0], [0.0, 0.0, 30.763]], "sites_fractional": [["Si", 0.998, 0.0193, 0.4393], ["Si", 0.2181, 0.2201, 0.443], ["Si", 0.9721, 0.4882, 0.4409], ["Si", 0.2592, 0.7749, 0.4392], ["Si", 0.4749, 0.973, 0.4387], ["Si", 0.775, 0.2695, 0.4403], ["Si", 0.5168, 0.5104, 0.446], ["Si", 0.7236, 0.7218, 0.4414], ["Si", 0.1208, 0.3749, 0.4008], ["Si", 0.3669, 0.1214, 0.3981], ["Si", 0.1154, 0.8782, 0.3964], ["Si", 0.3731, 0.6217, 0.4014], ["Si", 0.6222, 0.3731, 0.3995], ["Si", 0.8713, 0.13, 0.3939], ["Si", 0.6203, 0.8672, 0.3973], ["Si", 0.8665, 0.6228, 0.3957], ["Si", 0.0025, 0.2526, 0.3527], ["Si", 0.2458, 0.9985, 0.3526], ["Si", 0.9959, 0.7478, 0.3534], ["Si", 0.249, 0.4982, 0.356], ["Si", 0.4972, 0.2479, 0.3552], ["Si", 0.746, 0.9968, 0.3538], ["Si", 0.4947, 0.744, 0.3536], ["Si", 0.7443, 0.4954, 0.3528], ["Si", 0.125, 0.125, 0.3095], ["Si", 0.375, 0.375, 0.3095], ["Si", 0.125, 0.625, 0.3095], ["Si", 0.375, 0.875, 0.3095], ["Si", 0.625, 0.125, 0.3095], ["Si", 0.875, 0.375, 0.3095], ["Si", 0.625, 0.625, 0.3095], ["Si", 0.875, 0.875, 0.3095], ["Si", 0.0, 0.0, 0.2652], ["Si", 0.25, 0.25, 0.2652], ["Si", 0.0, 0.5, 0.2652], ["Si", 0.25, 0.75, 0.2652], ["Si", 0.5, 0.0, 0.2652], ["Si", 0.75, 0.25, 0.2652], ["Si", 0.5, 0.5, 0.2652], ["Si", 0.75, 0.75, 0.2652], ["Si", 0.125, 0.375, 0.221], ["Si", 0.375, 0.125, 0.221], ["Si", 0.125, 0.875, 0.221], ["Si", 0.375, 0.625, 0.221], ["Si", 0.625, 0.375, 0.221], ["Si", 0.875, 0.125, 0.221], ["Si", 0.625, 0.875, 0.221], ["Si", 0.875, 0.625, 0.221], ["Si", 0.0, 0.25, 0.1768], ["Si", 0.25, 0.0, 0.1768], ["Si", 0.0, 0.75, 0.1768], ["Si", 0.25, 0.5, 0.1768], ["Si", 0.5, 0.25, 0.1768], ["Si", 0.75, 0.0, 0.1768], ["Si", 0.5, 0.75, 0.1768], ["Si", 0.75, 0.5, 0.1768], ["Si", 0.125, 0.125, 0.1326], ["Si", 0.375, 0.375, 0.1326], ["Si", 0.125, 0.625, 0.1326], ["Si", 0.375, 0.875, 0.1326], ["Si", 0.625, 0.125, 0.1326], ["Si", 0.875, 0.375, 0.1326], ["Si", 0.625, 0.625, 0.1326], ["Si", 0.875, 0.875, 0.1326], ["Si", 0.9964, 0.0018, 0.0889], ["Si", 0.2522, 0.2545, 0.0867], ["Si", 0.0011, 0.4974, 0.0863], ["Si", 0.2509, 0.7526, 0.0888], ["Si", 0.5013, 0.0013, 0.0849], ["Si", 0.7484, 0.2562, 0.0875], ["Si", 0.4988, 0.5003, 0.0887], ["Si", 0.7509, 0.7554, 0.0864], ["Si", 0.1344, 0.3801, 0.0393], ["Si", 0.3787, 0.1358, 0.0405], ["Si", 0.1217, 0.8765, 0.046], ["Si", 0.3805, 0.6324, 0.0444], ["Si", 0.6141, 0.3746, 0.0436], ["Si", 0.8841, 0.1356, 0.0436], ["Si", 0.6359, 0.8848, 0.0377], ["Si", 0.8767, 0.6277, 0.043], ["Si", 0.0265, 0.2371, 0.9949], ["Si", 0.2251, 0.0228, 0.0038], ["Si", 0.0223, 0.7334, 0.9987], ["Si", 0.2408, 0.5338, 0.9973], ["Si", 0.509, 0.1996, 0.9812], ["Si", 0.7533, 0.0347, 0.9939], ["Si", 0.5246, 0.7344, 0.9994], ["Si", 0.7243, 0.5217, 0.003], ["O", 0.7805, 0.777, 0.4868], ["Tb", 0.3193, 0.8218, 0.5401], ["O", 0.2981, 0.2103, 0.8533], ["O", 0.5298, 0.2664, 0.6579], ["O", 0.9731, 0.2932, 0.9497], ["O", 0.4622, 0.4265, 0.8668], ["Tb", 0.5368, 0.7879, 0.6228], ["O", 0.2937, 0.4979, 0.9493], ["O", 0.2617, 0.5887, 0.8614], ["O", 0.8059, 0.0469, 0.9438], ["Tb", 0.4445, 0.3143, 0.7252], ["O", 0.0192, 0.5555, 0.7419], ["Tb", 0.7427, 0.0307, 0.8691], ["O", 0.0841, 0.7538, 0.7977], ["O", 0.2414, 0.5925, 0.5617], ["Tb", 0.4843, 0.2301, 0.8858], ["Tb", 0.1469, 0.4097, 0.7234], ["O", 0.5375, 0.0269, 0.4824], ["Tb", 0.3072, 0.4045, 0.8207], ["Tb", 0.7589, 0.5654, 0.7357], ["Tb", 0.4466, 0.1863, 0.5256], ["O", 0.3704, 0.8717, 0.4558], ["O", 0.7896, 0.4026, 0.7781], ["O", 0.1912, 0.7519, 0.4854], ["O", 0.3254, 0.4813, 0.7525], ["O", 0.87, 0.3819, 0.4552], ["O", 0.9198, 0.6548, 0.5608], ["O", 0.0659, 0.7521, 0.6474], ["O", 0.398, 0.8639, 0.7771], ["Tb", 0.6274, 0.4567, 0.6418], ["O", 0.3229, 0.0387, 0.5455], ["O", 0.4418, 0.5771, 0.6289], ["O", 0.2642, 0.2451, 0.4921], ["O", 0.189, 0.2758, 0.7728], ["O", 0.851, 0.7302, 0.7002], ["O", 0.1782, 0.0245, 0.7958], ["Tb", 0.0706, 0.9553, 0.9233], ["Tb", 0.8402, 0.2347, 0.7403], ["Tb", 0.9745, 0.5835, 0.8127], ["O", 0.3074, 0.8159, 0.6107], ["O", 0.4535, 0.1047, 0.9441], ["O", 0.0946, 0.4027, 0.8459], ["Tb", 0.7112, 0.9963, 0.5177], ["O", 0.5436, 0.3164, 0.9496], ["Tb", 0.1188, 0.5084, 0.9053], ["O", 0.3813, 0.3013, 0.5767], ["O", 0.7657, 0.944, 0.7999], ["O", 0.4611, 0.7659, 0.9531], ["Tb", 0.0622, 0.504, 0.5523], ["Tb", 0.8939, 0.6337, 0.6388], ["O", 0.4905, 0.7081, 0.5487], ["Tb", 0.3831, 0.0727, 0.8028], ["Tb", 0.763, 0.2827, 0.9421], ["Tb", 0.3925, 0.9251, 0.7056], ["O", 0.5575, 0.7935, 0.6972], ["O", 0.6329, 0.1444, 0.5593], ["Tb", 0.45, 0.6366, 0.7325], ["O", 0.6963, 0.6555, 0.6186], ["Tb", 0.1381, 0.924, 0.6235], ["O", 0.7473, 0.0821, 0.7006], ["O", 0.9608, 0.6101, 0.8843], ["Tb", 0.1386, 0.113, 0.5373], ["Tb", 0.6408, 0.7576, 0.8288], ["O", 0.9674, 0.7983, 0.9546], ["Tb", 0.9829, 0.9362, 0.8056], ["Tb", 0.096, 0.1993, 0.8344], ["Tb", 0.7734, 0.8993, 0.7288], ["Tb", 0.6491, 0.1199, 0.638], ["Tb", 0.6983, 0.6703, 0.5481], ["O", 0.0062, 0.2598, 0.701], ["O", 0.4846, 0.0003, 0.642], ["O", 0.6446, 0.4629, 0.5621], ["Tb", 0.2726, 0.7776, 0.8276], ["O", 0.5696, 0.4863, 0.7088], ["O", 0.1218, 0.1412, 0.6061], ["O", 0.6512, 0.149, 0.9906], ["O", 0.6561, 0.5931, 0.8753], ["O", 0.7423, 0.2011, 0.4854], ["O", 0.4634, 0.4428, 0.4882], ["Tb", 0.9868, 0.2952, 0.6297], ["O", 0.6827, 0.8731, 0.5697], ["O", 0.1146, 0.1151, 0.98], ["O", 0.9747, 0.0424, 0.8685], ["O", 0.9604, 0.1457, 0.7831], ["O", 0.4924, 0.2931, 0.7955], ["O", 0.7862, 0.4802, 0.9565], ["O", 0.0164, 0.5648, 0.483], ["O", 0.1222, 0.6261, 0.9802], ["O", 0.812, 0.4745, 0.6721], ["O", 0.1029, 0.908, 0.551], ["O", 0.2231, 0.0139, 0.6775], ["Tb", 0.0642, 0.7471, 0.7224], ["O", 0.2537, 0.9441, 0.9604], ["Tb", 0.4481, 0.5956, 0.9034], ["Tb", 0.7648, 0.3061, 0.5499], ["O", 0.272, 0.7204, 0.703], ["O", 0.9752, 0.3219, 0.554], ["O", 0.3958, 0.1101, 0.7342], ["O", 0.9314, 0.9721, 0.4839], ["O", 0.6329, 0.634, 0.9818], ["Tb", 0.9948, 0.7803, 0.5097], ["Tb", 0.6336, 0.4325, 0.826], ["Tb", 0.4065, 0.9237, 0.9119], ["O", 0.2204, 0.9027, 0.8784], ["O", 0.9832, 0.9335, 0.7332], ["O", 0.4518, 0.7661, 0.8647], ["O", 0.5247, 0.0375, 0.8588], ["O", 0.0641, 0.4891, 0.6261], ["O", 0.58, 0.6008, 0.7861], ["Tb", 0.3391, 0.1796, 0.6343], ["O", 0.7916, 0.2616, 0.6176], ["O", 0.1077, 0.116, 0.456], ["Tb", 0.7993, 0.6729, 0.9187], ["O", 0.6986, 0.2476, 0.8768], ["Tb", 0.2433, 0.6339, 0.6354], ["Tb", 0.1304, 0.1091, 0.7325], ["Tb", 0.4261, 0.5037, 0.5587], ["O", 0.7395, 0.8379, 0.8855], ["O", 0.8161, 0.6859, 0.793], ["O", 0.2719, 0.3078, 0.6807], ["O", 0.625, 0.6157, 0.4593]]}, "structure_after_r2scan": {"lattice_angstrom": [[10.88, 0.0, 0.0], [0.0, 10.88, 0.0], [0.0, 0.0, 30.763]], "sites_fractional": [["Si", 0.9997, 0.0197, 0.442], ["Si", 0.2198, 0.2201, 0.4447], ["Si", 0.9695, 0.4827, 0.4416], ["Si", 0.2609, 0.7686, 0.4409], ["Si", 0.476, 0.9694, 0.4407], ["Si", 0.7728, 0.2685, 0.4396], ["Si", 0.5218, 0.508, 0.4468], ["Si", 0.7256, 0.7193, 0.4421], ["Si", 0.1206, 0.3723, 0.4017], ["Si", 0.3696, 0.1214, 0.4001], ["Si", 0.1152, 0.8746, 0.399], ["Si", 0.3752, 0.6189, 0.4025], ["Si", 0.6235, 0.3738, 0.3988], ["Si", 0.8736, 0.1281, 0.395], ["Si", 0.6216, 0.8664, 0.3984], ["Si", 0.867, 0.6198, 0.3961], ["Si", 0.0026, 0.2514, 0.3529], ["Si", 0.2458, 0.9979, 0.354], ["Si", 0.996, 0.7473, 0.3539], ["Si", 0.2489, 0.4974, 0.3562], ["Si", 0.4972, 0.2476, 0.3551], ["Si", 0.7466, 0.9966, 0.3542], ["Si", 0.4949, 0.7435, 0.3541], ["Si", 0.7446, 0.4955, 0.3522], ["Si", 0.125, 0.125, 0.3095], ["Si", 0.375, 0.375, 0.3095], ["Si", 0.125, 0.625, 0.3095], ["Si", 0.375, 0.875, 0.3095], ["Si", 0.625, 0.125, 0.3095], ["Si", 0.875, 0.375, 0.3095], ["Si", 0.625, 0.625, 0.3095], ["Si", 0.875, 0.875, 0.3095], ["Si", 0.0, 0.0, 0.2652], ["Si", 0.25, 0.25, 0.2652], ["Si", 0.0, 0.5, 0.2652], ["Si", 0.25, 0.75, 0.2652], ["Si", 0.5, 0.0, 0.2652], ["Si", 0.75, 0.25, 0.2652], ["Si", 0.5, 0.5, 0.2652], ["Si", 0.75, 0.75, 0.2652], ["Si", 0.125, 0.375, 0.221], ["Si", 0.375, 0.125, 0.221], ["Si", 0.125, 0.875, 0.221], ["Si", 0.375, 0.625, 0.221], ["Si", 0.625, 0.375, 0.221], ["Si", 0.875, 0.125, 0.221], ["Si", 0.625, 0.875, 0.221], ["Si", 0.875, 0.625, 0.221], ["Si", 0.0, 0.25, 0.1768], ["Si", 0.25, 0.0, 0.1768], ["Si", 0.0, 0.75, 0.1768], ["Si", 0.25, 0.5, 0.1768], ["Si", 0.5, 0.25, 0.1768], ["Si", 0.75, 0.0, 0.1768], ["Si", 0.5, 0.75, 0.1768], ["Si", 0.75, 0.5, 0.1768], ["Si", 0.125, 0.125, 0.1326], ["Si", 0.375, 0.375, 0.1326], ["Si", 0.125, 0.625, 0.1326], ["Si", 0.375, 0.875, 0.1326], ["Si", 0.625, 0.125, 0.1326], ["Si", 0.875, 0.375, 0.1326], ["Si", 0.625, 0.625, 0.1326], ["Si", 0.875, 0.875, 0.1326], ["Si", 0.9978, 0.0005, 0.0894], ["Si", 0.2537, 0.2519, 0.0873], ["Si", 0.0022, 0.4957, 0.0873], ["Si", 0.2513, 0.7511, 0.0893], ["Si", 0.5017, 0.0001, 0.0855], ["Si", 0.748, 0.2551, 0.0878], ["Si", 0.5011, 0.4984, 0.0893], ["Si", 0.751, 0.7536, 0.0873], ["Si", 0.1337, 0.3762, 0.0409], ["Si", 0.3775, 0.1309, 0.0411], ["Si", 0.1196, 0.8717, 0.0468], ["Si", 0.3798, 0.6285, 0.0459], ["Si", 0.6091, 0.3668, 0.0436], ["Si", 0.8831, 0.1326, 0.0445], ["Si", 0.6346, 0.8806, 0.0388], ["Si", 0.8745, 0.6228, 0.0449], ["Si", 0.0264, 0.2328, 0.9964], ["Si", 0.2242, 0.0167, 0.0052], ["Si", 0.0189, 0.7271, 0.0012], ["Si", 0.2398, 0.5295, 0.9995], ["Si", 0.5099, 0.1963, 0.9836], ["Si", 0.7527, 0.03, 0.9956], ["Si", 0.5241, 0.7282, 0.0011], ["Si", 0.7238, 0.5149, 0.0056], ["O", 0.7869, 0.7752, 0.487], ["Tb", 0.334, 0.8381, 0.5391], ["O", 0.3001, 0.1972, 0.8546], ["O", 0.5409, 0.2469, 0.6574], ["O", 0.9762, 0.2897, 0.951], ["O", 0.464, 0.415, 0.8669], ["Tb", 0.5466, 0.776, 0.6229], ["O", 0.2923, 0.4938, 0.9515], ["O", 0.2645, 0.575, 0.8621], ["O", 0.8035, 0.038, 0.9455], ["Tb", 0.4538, 0.2963, 0.724], ["O", 0.0278, 0.5418, 0.7413], ["Tb", 0.7454, 0.0209, 0.8684], ["O", 0.0863, 0.7381, 0.7984], ["O", 0.2499, 0.5704, 0.5634], ["Tb", 0.4873, 0.2189, 0.8868], ["Tb", 0.1565, 0.3935, 0.7224], ["O", 0.5322, 0.0094, 0.4878], ["Tb", 0.3094, 0.3909, 0.8204], ["Tb", 0.766, 0.5545, 0.7346], ["Tb", 0.4566, 0.1919, 0.5235], ["O", 0.3685, 0.8702, 0.4569], ["O", 0.8037, 0.3972, 0.7797], ["O", 0.2034, 0.7413, 0.4889], ["O", 0.3352, 0.4636, 0.7516], ["O", 0.8673, 0.3779, 0.4595], ["O", 0.9318, 0.6489, 0.5606], ["O", 0.0753, 0.7411, 0.6473], ["O", 0.409, 0.8571, 0.7794], ["Tb", 0.6447, 0.4345, 0.6398], ["O", 0.3313, 0.0509, 0.5521], ["O", 0.4524, 0.5731, 0.6319], ["O", 0.265, 0.2474, 0.4942], ["O", 0.1938, 0.2597, 0.7729], ["O", 0.8626, 0.7177, 0.6998], ["O", 0.1814, 0.0086, 0.7968], ["Tb", 0.0709, 0.9414, 0.9244], ["Tb", 0.846, 0.2246, 0.7398], ["Tb", 0.9739, 0.566, 0.8117], ["O", 0.3131, 0.807, 0.6092], ["O", 0.4584, 0.0965, 0.9467], ["O", 0.0979, 0.3871, 0.8464], ["Tb", 0.7171, 0.9869, 0.5169], ["O", 0.545, 0.3101, 0.9504], ["Tb", 0.1198, 0.493, 0.9054], ["O", 0.4033, 0.2999, 0.578], ["O", 0.7646, 0.9333, 0.7995], ["O", 0.4618, 0.7579, 0.9547], ["Tb", 0.0721, 0.4915, 0.5503], ["Tb", 0.9045, 0.6221, 0.6378], ["O", 0.5008, 0.707, 0.5506], ["Tb", 0.3889, 0.063, 0.803], ["Tb", 0.763, 0.2755, 0.9427], ["Tb", 0.4026, 0.9102, 0.7066], ["O", 0.5764, 0.7821, 0.6998], ["O", 0.6447, 0.1372, 0.5591], ["Tb", 0.4611, 0.6153, 0.7277], ["O", 0.7065, 0.6423, 0.6187], ["Tb", 0.1442, 0.915, 0.6229], ["O", 0.7585, 0.0705, 0.6989], ["O", 0.9622, 0.5961, 0.8843], ["Tb", 0.138, 0.1184, 0.539], ["Tb", 0.6384, 0.7494, 0.8273], ["O", 0.9651, 0.787, 0.9562], ["Tb", 0.9817, 0.918, 0.8057], ["Tb", 0.0982, 0.1825, 0.8346], ["Tb", 0.7736, 0.885, 0.7275], ["Tb", 0.6607, 0.103, 0.6351], ["Tb", 0.7094, 0.6635, 0.5476], ["O", 0.0133, 0.2453, 0.7014], ["O", 0.4947, 0.9847, 0.6425], ["O", 0.6594, 0.4567, 0.5606], ["Tb", 0.2764, 0.7666, 0.827], ["O", 0.5849, 0.4638, 0.7079], ["O", 0.1226, 0.1317, 0.6091], ["O", 0.6524, 0.1449, 0.9931], ["O", 0.6572, 0.5815, 0.8748], ["O", 0.7264, 0.1971, 0.4829], ["O", 0.4727, 0.4347, 0.4889], ["Tb", 0.9902, 0.2878, 0.6304], ["O", 0.696, 0.8679, 0.5723], ["O", 0.1134, 0.1101, 0.9827], ["O", 0.9749, 0.0278, 0.8689], ["O", 0.9616, 0.1309, 0.7832], ["O", 0.4969, 0.276, 0.7968], ["O", 0.7856, 0.4725, 0.9593], ["O", 0.0178, 0.5607, 0.483], ["O", 0.1211, 0.6216, 0.9846], ["O", 0.826, 0.4585, 0.6721], ["O", 0.1181, 0.9076, 0.5495], ["O", 0.2329, 0.9963, 0.6782], ["Tb", 0.0721, 0.7344, 0.7224], ["O", 0.2543, 0.9411, 0.9613], ["Tb", 0.4477, 0.5838, 0.904], ["Tb", 0.7753, 0.2984, 0.5463], ["O", 0.2828, 0.7093, 0.7035], ["O", 0.9906, 0.3012, 0.553], ["O", 0.4056, 0.0959, 0.7341], ["O", 0.9344, 0.9771, 0.4878], ["O", 0.6319, 0.6268, 0.9853], ["Tb", 0.005, 0.7765, 0.5095], ["Tb", 0.6366, 0.4211, 0.8254], ["Tb", 0.408, 0.9145, 0.9126], ["O", 0.2207, 0.8843, 0.8803], ["O", 0.989, 0.921, 0.7336], ["O", 0.4535, 0.754, 0.8657], ["O", 0.5275, 0.0252, 0.8605], ["O", 0.0684, 0.4785, 0.6248], ["O", 0.5838, 0.5871, 0.7847], ["Tb", 0.3527, 0.1626, 0.6316], ["O", 0.793, 0.2623, 0.6161], ["O", 0.1108, 0.1154, 0.4582], ["Tb", 0.8005, 0.6614, 0.9182], ["O", 0.7007, 0.2386, 0.8775], ["Tb", 0.2498, 0.6239, 0.6343], ["Tb", 0.1333, 0.091, 0.732], ["Tb", 0.4381, 0.5008, 0.5592], ["O", 0.7409, 0.827, 0.885], ["O", 0.8197, 0.6789, 0.7924], ["O", 0.2837, 0.2911, 0.6798], ["O", 0.6286, 0.6134, 0.4622]]}, "definitions": "The barrier for holes is the channel's valence edge less the insulator's, and that for electrons is the insulator's conduction edge less the channel's. By our own rule, the glass's valence edge passes over one filled level for every 20 anions, which in oxides usually puts it 0.2 to 0.7 eV under the highest, and with nitrogen can put it further. Its conduction edge passes over up to as many empty levels that are spread over fewer than ten atoms.", "run_times": ["r²SCAN and HSE06 on the channel's crystal in our DFT code (8 atoms): 26 s on 16 vCPUs (Intel Xeon).", "melt, quench and vibrations of the glass with PET-MAD, 6 runs (95 atoms): 2,027 to 2,539 s each on 4 vCPUs (AMD EPYC).", "r²SCAN relaxation of the glass in our DFT code, 6 runs (95 atoms): 109 to 561 s each on 16 vCPUs (AMD EPYC, Intel Xeon).", "levels of the glass in our DFT code, once with HSE06 and twice with dielectric-dependent PBE0, 6 runs (95 atoms): 208 to 405 s each on 16 vCPUs (AMD EPYC).", "melt and quench of the insulator on the channel with PET-MAD, 10 runs (209 atoms): 478 to 1,571 s each on 16 vCPUs (AMD EPYC, Intel Xeon).", "r²SCAN relaxation of the stack in our DFT code, 10 runs (209 atoms): 155 to 253 s each on 16 vCPUs (AMD EPYC, Intel Xeon)."]}